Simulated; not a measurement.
{"formula": "Sr2V3O8", "space_group": "C2/m", "property": "magnetic ground state among collinear orders", "method": {"name": "r²SCAN+U (U = 1 eV on V)", "program": "dft", "known_error": "On oxides and halides with a U in our tests, it told rightly whether a magnet has a net moment or is an antiferromagnet in 158 of 184, missed measured ordered moments by 0.3 μB on average, and gave an order to 10 of 11 that really have none. Its competing phases and elements may have used one too. Put on one zero, their energies agreed within 0.13 meV per atom in nine of ten, but about one magnetic run in fifty ended in another state."}, "notes": ["The moments are spins alone, and a site's is that within a sphere whose radius is about 0.4 of its atom's shortest bond.", "A label such as V1 counts that element's sites, in the structure's order.", "A U can give moments to a compound with one d electron that really has none, as it does the metal SrVO₃, and VO₂, whose ions really pair."], "caution": "Some of these results are doubtful; see the notes after them.", "structure": {"cell": {"a": 11.706, "b": 6.298, "c": 4.934, "beta": 110.93}, "sites": [["Sr", "4i", 0.2774, 0, 0.8377], ["V", "2a", 0, 0, 0], ["V", "4h", 0, 0.2707, 0.5], ["O", "4i", 0.096, 0, 0.3867], ["O", "4i", 0.3999, 0, 0.5292], ["O", "8j", 0.0959, 0.2153, 0.8792]], "relaxed_in": "r²SCAN+U (U = 1 eV on V)", "starting_structure": "a guess, made by putting other elements into another crystal's structure, and relaxing or resizing it with learned potentials"}, "values": {"magnetic_order": "ferromagnetic", "kind_of_order_is_decided_in_this_method": false, "net_moment_μB_per_formula_unit": 3.0, "magnetisation_T": 0.21, "site_moments_μB": {"V1": 0.78, "V2": 0.81, "O1": -0.04, "O3": -0.03}, "list_of_orders": [{"order": "parallel spins", "energy_meV_per_magnetic_atom": 0}, {"order": "spins opposed in none of the V2–V2 pairs at 2.89 Å, none of the V1–V2 pairs at 3.00 Å, all at 5.67 Å and all of the V2–V2 pairs at 5.86 Å", "energy_meV_per_magnetic_atom": 0.3}, {"order": "spins opposed in none of the V2–V2 pairs at 2.89 Å, half of the V1–V2 pairs at 3.00 Å, half at 5.67 Å and none of the V2–V2 pairs at 5.86 Å", "energy_meV_per_magnetic_atom": 6.1}, {"order": "spins opposed in all of the V2–V2 pairs at 2.89 Å, none of the V1–V2 pairs at 3.00 Å, half at 5.67 Å and half of the V2–V2 pairs at 5.86 Å", "energy_meV_per_magnetic_atom": 12.2}]}, "ground_state": {"method": "r²SCAN+U", "program": "dft", "energy_above_hull_meV_per_atom": 71}, "notes_on_the_results": {"notes": ["By their coarse meshes of k-points, the list's energies can be several meV off.", "The magnetic order is undecided, since the lowest states are too close to rank with confidence. One of them has opposed spins and no net moment, and the values are for another.", "This is the lowest state found from 14 collinear starts. The list's distances and energies, per V, are from rougher runs with fewer k-points, on the structure relaxed from parallel spins. With the full k-points, and relaxed only where that promised a gain, the best other state lies 0.3 meV per V higher. The gap depends on the order: in r²SCAN+U and on the same k-points, another state, with opposed spins and no net moment, has a gap that is 0.06 eV wider. The list leaves out further states, from +6.1 up.", "The electrons with a U may settle in several states, and this is the lowest that a search found in this cell."]}}